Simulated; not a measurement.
{"formula": "Ti2CrCo", "space_group": "P4/mmm", "property": "magnetic ground state among collinear orders", "method": {"name": "r²SCAN", "program": "dft", "known_error": "On metals of V to Ni other than oxides and halides in our tests, it told rightly whether a magnet has a net moment or is an antiferromagnet in 82 of 96, made strong magnets' net moments 14% too large on average, and gave moments to 13 of 22 that have no magnetic order. Its competing phases and elements may have used any of our builds. Put on one zero, their energies agreed within 0.13 meV per atom in nine of ten, but about one magnetic run in fifty ended in another state."}, "notes": ["The moments are spins alone, and a site's is that within a sphere whose radius is about 0.4 of its atom's shortest bond.", "Moments that are too large can reverse the polarisation's sign, as they do in iron.", "r²SCAN puts the magnetic metals Cr, Fe and Co too low in energy beside many of their compounds, so one that has been made can seem unstable, most of all where that element is among its competing phases.", "In our tests r²SCAN made most magnetic metals' net moments too large, a few by over half. A weak moment can be several times too large, and even a large one may not be real."], "caution": "Some of these results are doubtful; see the notes after them.", "structure": {"cell": {"a": 4.27, "c": 2.995}, "sites": [["Ti", "2e", 0, 0.5, 0.5], ["Cr", "1a", 0, 0, 0], ["Co", "1c", 0.5, 0.5, 0]], "relaxed_in": "r²SCAN", "starting_structure": "a calculated one from the Alexandria database"}, "values": {"magnetic_order": "ferromagnetic", "kind_of_order_is_decided_in_this_method": true, "net_moment_μB_per_formula_unit": 1.37, "magnetisation_T": 0.29, "site_moments_μB": {"Ti": -0.5, "Cr": 1.63, "Co": 1.11}, "spin_polarisation_at_fermi_level_percent": -39, "list_of_orders": [{"order": "parallel spins", "energy_meV_per_magnetic_atom": 0}, {"order": "spins opposed in none of the Cr–Cr pairs at 3.00 Å, half of the Co–Cr pairs at 3.02 Å and none of the Cr–Cr pairs at 4.27 Å", "energy_meV_per_magnetic_atom": 11.3}, {"order": "Co opposed to Cr (spins opposed in none of the Cr–Cr pairs at 3.00 Å, all of the Co–Cr pairs at 3.02 Å and none of the Cr–Cr pairs at 4.27 Å)", "energy_meV_per_magnetic_atom": 19.2}, {"order": "spins opposed in all of the Cr–Cr pairs at 3.00 Å, half of the Co–Cr pairs at 3.02 Å and all of the Cr–Cr pairs at 4.27 Å (1.2 μB on Cr)", "energy_meV_per_magnetic_atom": 75}]}, "ground_state": {"method": "r²SCAN", "program": "dft", "energy_above_hull_meV_per_atom": 73}, "notes_on_the_results": {"notes": ["By their coarse meshes of k-points, the list's energies can be several meV off.", "The polarisation is averaged over about 0.1 eV, and is negative since it favours the minority spin.", "The opposed moments on Ti are too small to count in the order's name, and over 0.5 μB they would make it ferrimagnetic.", "This is the lowest state found from 19 collinear starts. The list's distances and energies, per Cr or Co atom, are from rougher runs with fewer k-points, on the structure relaxed from parallel spins. With the two compared states relaxed and with the full k-points, the best other state of short period, with Co opposed to Cr, lies 18.2 meV per Cr or Co atom higher. An order that turns over less often, as with two layers up and two down, or unevenly, as with one spin in four, lies closer to parallel spins, at +10.8 meV per Cr or Co atom with the full k-points, but isn't counted as the best other state. The list leaves out further states, from +44 up."]}}